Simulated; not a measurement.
{"formula": "Ta2Fe3Ir", "space_group": "P6_3/mmc", "property": "orbital make-up of the electronic states", "method": {"name": "r²SCAN, with Löwdin's projections of the states", "program": "our DFT code", "known_error": "In our tests on 61 crystals, our DFT code and VASP agreed within 0.05 eV on a centre and 1 point on a share nine times in ten, but another choice of orbitals often changes a share by 10 to 60% of itself, and typically moves a centre by 0.1 eV, or by 0.3 for an early metal's d and 0.7 for a metal's p."}, "notes": ["Our DFT code projects the states on free atoms' orbitals, made orthogonal by Löwdin's method, and our own script averages over energy, so counts and shares are approximate.", "A shell's centre is the mean energy of the middle 80% of its filled states, over all its element's atoms, and its marks are the means around their 10% and 90% points. Its count includes its share of the bonds, so a formally empty shell has one too.", "Energies are from the Fermi level, and states are counted down to −12 eV, or −17 for Ta 5d. A shell may have gaps between its marks, so its centre is a mean and needn't be a level. Weight in a distant band can pull a mark far out, and the centre too.", "Densities of states are of both spins, and are converged to about 5%, except beside narrow peaks and in dips. Those at the Fermi level are averaged over about 0.1 eV, so beside a steep edge they take in its tail.", "The rest of the states lies in shells that aren't named, such as most elements' outer s, or in no orbital, as between the atoms. Most metals' empty p shells aren't projected on, so their neighbours' counts and shares take in part of that weight.", "These states are calculated without spin–orbit coupling, which would split Ir 5d and Ta 5d.", "The remaining notes are on the crystal's structure and ground state.", "r²SCAN puts the magnetic metals Cr, Fe and Co too low in energy beside many of their compounds, so one that has been made can seem unstable, most of all where that element is among its competing phases.", "r²SCAN can give a metal moments that are too large, or that the real one lacks, and can choose the wrong order."], "structure": {"cell": {"a": 4.898, "c": 8.146}, "sites": [["Ta", "4f", "1/3", "2/3", 0.0579], ["Fe", "6h", 0.8265, 0.653, 0.25], ["Ir", "2a", 0, 0, 0]], "relaxed_in": "r²SCAN", "starting_structure": "a calculated one from the Alexandria database"}, "values": {"filled_shells": {"Ta 5d": {"electrons_per_atom": 4.1, "centre_eV": -2.68, "lower_mark_eV": -5.6, "upper_mark_eV": -0.5}, "Fe 3d": {"electrons_per_atom": 6.7, "centre_eV": -3.02, "lower_mark_eV": -5.2, "upper_mark_eV": -1.0}, "Ir 5d": {"electrons_per_atom": 7.9, "centre_eV": -4.13, "lower_mark_eV": -5.8, "upper_mark_eV": -1.5}}, "states_at_the_fermi_level_per_eV_per_atom": 0.82, "mean_states_per_eV_per_atom_in_ranges_from_the_fermi_level": {"−1.5 to 0 eV": 0.8, "−0.3 to 0 eV": 0.73, "0 to 0.3 eV": 1.17, "0 to 1.5 eV": 0.96}, "shares_at_the_fermi_level_percent": {"Ta 5d": 43, "Fe 3d": 36, "Ir 5d": 10, "the rest": 11}, "states_at_the_fermi_level_per_eV_per_atom_of_its_element": {"Ta 5d": 1.07, "Fe 3d": 0.59, "Ir 5d": 0.49}}, "ground_state": {"method": "r²SCAN", "program": "our DFT code", "energy_above_hull_meV_per_atom": 51, "magnetic_order": "antiferromagnetic"}, "notes_on_the_results": {"notes": ["Within 1.5 eV of the Fermi level the density of states, per eV and atom and averaged over about 0.1 eV, is highest (1.34) at the upper end of that range. Within 1.5 eV of the Fermi level it is lowest (0.52) at +1.00 eV."]}, "run_times": {"this_property": ["Our DFT code, r²SCAN single point with density of states (12 atoms, 405 k-points, 2,048-point k-mesh for the density of states, spin-polarised): 81 s on 16 vCPUs (AMD EPYC)."]}}